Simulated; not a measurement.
{"formula": "Cs2Na2ThSe4", "space_group": "C2/m", "property": "orbital make-up of the electronic states", "method": {"name": "r²SCAN+rVV10, with Löwdin's projections of the states", "program": "our DFT code", "known_error": "In our tests on 61 crystals, our DFT code and VASP agreed within 0.05 eV on a centre and 1 point on a share nine times in ten, but another choice of orbitals often changes a share by 10 to 60% of itself, and typically moves a centre by 0.1 eV, or by 0.3 for an early metal's d and 0.7 for a metal's p."}, "notes": ["Our DFT code projects the states on free atoms' orbitals, made orthogonal by Löwdin's method, and our own script averages over energy, so counts and shares are approximate.", "A shell's centre is the mean energy of the middle 80% of its filled states, over all its element's atoms, and its marks are the means around their 10% and 90% points. Its count includes its share of the bonds, so a formally empty shell has one too.", "Energies are from the valence-band top, and states are counted down to −12 eV, or −17 for Cs 5p, Th 6d and Se 4p. A shell may have gaps between its marks, so its centre is a mean and needn't be a level. Weight in a distant band can pull a mark far out, and the centre too.", "The shares of the highest filled and the lowest empty state are means over any states that are degenerate with them. Those within 0.3 eV can differ, since a flatter band nearby can outweigh that state.", "In reality the 5f states of Th are much changed by spin–orbit coupling and by correlation, which are left out, so their figures are only a rough guide.", "The rest of the states lies in shells that aren't named, such as most elements' outer s, or in no orbital, as between the atoms. Most metals' empty p shells aren't projected on, so their neighbours' counts and shares take in part of that weight.", "The empty d shell of Cs isn't projected on, so the other atoms' shares take in part of that weight.", "The d shell of Th is wide enough to take in part of the neighbours' states, so its weight in the filled states can be too high.", "The f shell of Th is empty in the free atom, so its count is mixed in from other states, and its weight in the filled states depends much on the projection.", "r²SCAN puts the empty f levels of Th too low, so their share of the lowest empty states can be too high.", "These states are calculated without spin–orbit coupling, which would split Cs 5p, Se 4p, Th 5f and Th 6d.", "The remaining notes are on the crystal's structure and ground state.", "The gap in r²SCAN+rVV10 is typically 20 to 30% too narrow, by our tests."], "values": {"filled_shells": {"Cs 5p": {"electrons_per_atom": 6.0, "centre_eV": -7.96, "lower_mark_eV": -8.1, "upper_mark_eV": -7.8}, "Th 6d": {"electrons_per_atom": 2.2, "centre_eV": null, "lower_mark_eV": null, "upper_mark_eV": -1.0}, "Th 5f": {"electrons_per_atom": 0.6, "centre_eV": -0.64, "lower_mark_eV": -3.1, "upper_mark_eV": -0.2}, "Se 4p": {"electrons_per_atom": 5.0, "centre_eV": -0.99, "lower_mark_eV": -2.1, "upper_mark_eV": -0.2}}, "shares_within_0.3_eV_of_the_valence_band_top_percent": {"Se 4p": 93, "Th 5f": 3, "Th 6d": 1, "the rest": 3}, "shares_within_0.3_eV_of_the_conduction_band_bottom_percent": {"Th 6d": 66, "Th 5f": 7, "Se 4p": 7, "the rest": 20}, "shares_of_the_highest_filled_state_percent": {"Se 4p": 97, "the rest": 3}, "shares_of_the_lowest_empty_state_percent": {"Th 6d": 71, "Se 4p": 6, "the rest": 24}}, "structure": {"cell": {"a": 16.667, "b": 4.5, "c": 8.344, "beta": 110.14}, "sites": [["Cs", "4i", 0.137, 0, 0.5612], ["Na", "4i", 0.3193, 0, 0.0242], ["Th", "2a", 0, 0, 0], ["Se", "4i", 0.1854, 0, 0.171], ["Se", "4i", 0.4912, 0, 0.2279]], "relaxed_in": "r²SCAN+rVV10", "starting_structure": "a calculated one from the Alexandria database"}, "ground_state": {"method": "r²SCAN+rVV10", "program": "our DFT code", "energy_above_hull_meV_per_atom": 27, "magnetic_order": "none"}, "notes_on_the_results": {"notes": ["Part of Th 6d lies far down, among the s bands, which pull its lower mark down to −10.8 eV, and can pull its centre too, which comes out at −2.55 eV, so neither is given as a value.", "The highest energy at which Cs 5p holds most of the states is −7.71 eV, and the next band begins 5.20 eV above that."]}, "run_times": {"this_property": ["Our DFT code, r²SCAN+rVV10 single point with density of states (9 atoms, 144 k-points, 1,183-point k-mesh for the density of states): 42 s on 16 vCPUs (Intel Xeon)."]}}